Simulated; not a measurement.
{"formula": "Bi14Mo5O36", "space_group": "C2", "property": "spontaneous polarisation and its reversal", "method": {"name": "r²SCAN, by the Berry phase along a path from a relaxed non-polar structure, at 0 K", "program": "The DFT code, with our own scripts for that structure, the path, the branch and the barrier", "known_error": "In our tests on 22 ferroelectric phases, the polarisation at 0 K was typically 28% from the one measured at finite temperature and usually too high, by half or more in all five with barriers under 5 meV per atom. At worst it was 6.6 times the measured one in SrBi₂Ta₂O₉ and 3.5 times in Sn₂P₂S₆, or 1.9 and 2.3 times other published values, which we took up only after seeing those misses. No measurement tests the barrier or the field."}, "notes": ["The polarisation is the change from the reference, a non-polar structure halfway to the reversed crystal, on the one branch that the Berry phase follows over 11 points of a path from there to the crystal, which are interpolated and not relaxed. It is the charge that this route carries, and one that moves other atoms, or turns whole molecules, can give another size or the opposite sign.", "The reference was relaxed with its symmetry held, and is given with its own axes, origin and order of sites.", "The reference is the top of the path. Another route could be easier.", "The ideal field comes from the path's steepest slope of the energy against the polarisation, with the whole crystal turning over at once. Real crystals switch at far lower fields, by moving the walls between domains, if they don't break down first.", "Where a cation has a lone pair, as Pb, Bi and Sn can, r²SCAN can greatly overstate the polar distortion, as it did in PbTiO₃ and Sn₂P₂S₆.", "The values leave out spin–orbit coupling."], "caution": "Some of these results are doubtful; see the notes after them.", "structure": {"cell": {"a": 34.482, "b": 5.665, "c": 8.664, "beta": 99.48}, "sites": [["Bi", "4c", 0.0263, 0, 0.327], ["Bi", "4c", 0.0518, 0.5, 0.6067], ["Bi", "4c", 0.1049, 0.4772, 0.2676], ["Bi", "4c", 0.1301, 0.9735, 0.557], ["Bi", "4c", 0.1805, 0.0077, 0.2252], ["Bi", "4c", 0.2101, 0.5616, 0.5322], ["Bi", "4c", 0.2414, 0.0032, 0.8111], ["Mo", "2a", 0, 0.4906, 0], ["Mo", "4c", 0.0813, 0.9862, 0.94], ["Mo", "4c", 0.1611, 0.5157, 0.9007], ["O", "2b", 0, 0.2136, 0.5], ["O", "2b", 0, 0.7106, 0.5], ["O", "4c", 0.0137, 0.3199, 0.8451], ["O", "4c", 0.0393, 0.6707, 0.0896], ["O", "4c", 0.0451, 0.8552, 0.7942], ["O", "4c", 0.0683, 0.1389, 0.1049], ["O", "4c", 0.0733, 0.2666, 0.4287], ["O", "4c", 0.0764, 0.7555, 0.4466], ["O", "4c", 0.1052, 0.1895, 0.8351], ["O", "4c", 0.1181, 0.7768, 0.0165], ["O", "4c", 0.1282, 0.6139, 0.7291], ["O", "4c", 0.1497, 0.2128, 0.3777], ["O", "4c", 0.1525, 0.7272, 0.3924], ["O", "4c", 0.1559, 0.3711, 0.0839], ["O", "4c", 0.1918, 0.3157, 0.819], ["O", "4c", 0.195, 0.7467, 0.9577], ["O", "4c", 0.198, 0.9095, 0.6251], ["O", "4c", 0.2317, 0.7313, 0.3422], ["O", "4c", 0.2329, 0.2142, 0.3064]], "relaxed_in": "r²SCAN", "starting_structure": "a calculated one from the Materials Project"}, "values": {"spontaneous_polarisation_μC_per_cm2": 39.6, "switching_barrier_upper_bound_meV_per_atom": 68.3, "polar_well_depth_upper_bound_meV_per_atom": 68.3, "ideal_switching_field_upper_bound_MV_per_cm": 79.6, "its_components_along_the_axes_μC_per_cm2": {"b": 39.6}, "quanta_between_branches_μC_per_cm2": {"b": 10.9}, "shifts_along_the_polarisation_Å": {"Bi1": 0.23, "Bi2": 0.23, "Bi3": 0.1, "Bi4": 0.08, "Bi5": 0.27, "Bi6": 0.58, "Bi7": 0.25, "Mo1": 0.17, "Mo2": 0.15, "Mo3": 0.32, "O1": 0.05, "O2": -0.02, "O3": -0.79, "O4": -0.29, "O5": -0.59, "O6": -0.33, "O7": 0.33, "O8": 0.25, "O9": -0.04, "O10": 0.3, "O11": 0.87, "O12": 0.06, "O13": 0.05, "O14": -0.5, "O15": 0.58, "O16": 0.23, "O17": -0.29, "O18": 0.07, "O19": 0.08}, "reference_band_gap_eV": 1.63, "reference_energy_above_the_crystal_meV_per_atom": 68.3, "reference_structure": {"space_group": "C2/m", "cell": {"a": 34.083, "b": 5.473, "c": 8.635, "beta": 99.95}, "sites": [["Bi", "4i", 0.0511, 0, 0.6034], ["Bi", "4i", 0.1049, 0, 0.2584], ["Bi", "4i", 0.2117, 0, 0.5125], ["Bi", "4i", 0.2606, 0, 0.1841], ["Bi", "4i", 0.3193, 0, 0.7679], ["Bi", "4i", 0.369, 0, 0.4377], ["Bi", "4i", 0.4746, 0, 0.6751], ["Mo", "2a", 0, 0, 0], ["Mo", "4i", 0.1601, 0, 0.9243], ["Mo", "4i", 0.4254, 0, 0.0522], ["O", "4h", 0, 0.2546, 0.5], ["O", "4i", 0.0026, 0, 0.7904], ["O", "4i", 0.1293, 0, 0.73], ["O", "4i", 0.1656, 0, 0.1412], ["O", "4i", 0.3018, 0, 0.3854], ["O", "4i", 0.4427, 0, 0.2547], ["O", "8j", 0.041, 0.2629, 0.0417], ["O", "8j", 0.0747, 0.2511, 0.4283], ["O", "8j", 0.1118, 0.2639, 0.9794], ["O", "8j", 0.1502, 0.2583, 0.3868], ["O", "8j", 0.1932, 0.2469, 0.9101], ["O", "8j", 0.2314, 0.2593, 0.3413]]}}, "ground_state": {"method": "r²SCAN", "program": "dft", "energy_above_hull_meV_per_atom": 1, "magnetic_order": "none"}, "notes_on_the_results": {"notes": ["The shifts of the crystal's sites run from the reference to the crystal, and are measured from the mean of the O atoms. The largest shift in any direction is 1.23 Å, of O.", "The path has a gap at every point that was calculated.", "Another reference, in space group C2/m, lies 178 meV per atom above the crystal. Its unrelaxed path's barrier is 178 meV per atom. By that route the polarisation would be 17.9 μC/cm² along +b, since other atoms end in other places, and so more or less charge is carried across the crystal.", "The search went on to far references, which take a large shear, or a shift of over 1.2 Å for some atom or 0.56 Å as a root mean square. Their paths' values are printed only for comparison, since a real crystal may well not switch by so long a route.", "A far one, in space group C222, lies 188 meV per atom above the crystal. Its unrelaxed path's barrier is 744 meV per atom, and it carries 7.0 μC/cm².", "The remaining notes are on the crystal's structure and ground state.", "Without spin–orbit coupling, a wide gap in r²SCAN of an oxide of Bi is typically within about 10% of the measured edge of absorption."]}, "run_times": {"this_property": ["r²SCAN relaxation, 7 runs (55 atoms): from 27 s (36 k-points, 2 steps) to 1.7 min (15 k-points, 18 steps) on 16 vCPUs (AMD EPYC), summing to 6.0 min.", "r²SCAN single point, 3 runs (55 atoms, 60 k-points): 29 to 33 s each on 16 vCPUs (AMD EPYC), summing to 92 s.", "r²SCAN single point with band energies, 7 runs (55 atoms): from 21 s (36 k-points, bands at 9 k-points) to 57 s (36 k-points, bands at 67 k-points) on 16 vCPUs (AMD EPYC), summing to 4.3 min.", "r²SCAN single point with Berry-phase polarisation, 47 runs (55 atoms, 75 k-points): 4.7 to 9.8 min each on 16 vCPUs (AMD EPYC), summing to 5.9 h.", "Together these used 98 vCPU-hours."]}}